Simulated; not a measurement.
{"formula": "Au4Si", "space_group": "I-42m", "property": "phonon-limited electrical resistivity", "method": {"name": "An attempt at harmonic phonons and their coupling to the electrons by linear response in r²SCAN, without spin–orbit coupling, and then at the Boltzmann equation, whose result our own script scales to the converged plasma energy", "program": "dft", "known_error": "In our tests, several metals that have been made had an imaginary phonon in PBEsol, and of the 48 that didn't, three had one in r²SCAN."}, "notes": ["The DFT code relaxed the crystal again in r²SCAN, where its volume is the same. Linear response gave its harmonic phonons and their coupling to the electrons, on a mesh that stands for a supercell 17 Å wide. The electrons' smearing of 0.4 eV, with which the phonons were calculated, can hide a weak charge-density wave. For the sums over the Fermi surface, the phonons and their coupling were interpolated onto a much denser mesh.", "Spin–orbit coupling is left out, which may matter with Au."], "caution": "Some of these results are doubtful; see the notes after them.", "structure": {"cell": {"a": 5.709, "c": 5.532}, "sites": [["Au", "8i", 0.2045, 0.2045, 0.3377], ["Si", "2a", 0, 0, 0]], "relaxed_in": "r²SCAN", "starting_structure": "a calculated one from the Open Quantum Materials Database"}, "values": {"resistivity_300K_microohm_cm": null}, "ground_state": {"method": "r²SCAN", "program": "dft", "energy_above_hull_meV_per_atom": 0, "magnetic_order": "none"}, "notes_on_the_results": {"notes": ["No value is given. In r²SCAN it has an imaginary harmonic phonon, of 0.5i meV at q = (0.75, 0.25, 0) in the reciprocal axes of the cell that is given, which is small enough to be an error of the meshes or the functional. In that phonon, Au has 99% of the atoms' mean square displacement. That displacement is 99% in the plane of a and b. Of the mean square motion between Au and its nearest neighbours (Si), 1% is along the bonds and the rest across them. There were 5 runs, in which the phonons' mesh, the k-points and the Fermi surface's mesh stood for supercells of the following widths. At 11, 33 and 89 Å, some phonons came out imaginary between the calculated wavevectors, and λ was 0.25. At 15, 29 and 98 Å, some phonons came out imaginary between the calculated wavevectors, and λ was 0.24. At 17, 34 and 103 Å, some phonons came out imaginary between the calculated wavevectors, and λ was 0.28. At 20, 39 and 98 Å, a calculated phonon was imaginary, at 0.4i meV. At 20, 59 and 98 Å, a calculated phonon was imaginary, at 0.5i meV. The last run that gave numbers is the one at 17, 34 and 103 Å.", "The run's numbers follow all the same. They may be far off.", "By the Boltzmann equation, phonons give a perfect crystal 26.7 μΩ cm at 300 K, as the inverse of its mean conductivity. It is 35.3 in the plane of a and b, and 18.0 along c.", "Carriers, in r²SCAN: a plasma energy of 3.52 eV, 0.09 states per eV per atom at the Fermi level, and a root mean square speed of 0.95 × 10⁶ m/s. The plasma energy is a root mean square over directions. It is 3.22 in the plane of a and b, and 4.05 along c.", "Scattering: λ = 0.28, and λ_tr = 0.30 with each collision counted by how much it turns the current. Half of λ_tr comes from phonons under 3.8 meV. Phonons this soft may be real, or too soft. In our test, r²SCAN gave Cd such phonons, and two to three times its measured resistivity. The lifetime, by Drude's formula, is 14.8 fs.", "In μΩ cm, the resistivity is 1207 λ_tr over the square of the plasma energy in eV, times 0.99 for how fully 300 K excites the phonons, and times 0.93 for the rest: the current favours the states that scatter least, and the bands change within kT of the Fermi level. With only the temperature and the phonons' excitation changed, as in Ziman's formula, it rises by 0.340% per K at 300 K, and falls to 6.36 μΩ cm at 77 K, where that formula errs high. Half of the resistivity at 77 K comes from phonons under 3.2 meV.", "The mean free path, weighted by the current, is 16.0 nm. A square wire 8 nm wide along c, the best of three directions at right angles, would have 39.0 μΩ cm, if its walls scatter every electron diffusely. Wires in other directions may differ: in our two tests on cubic metals, they gave up to 7% more in NiAl, and about twice as much in ReO₃.", "By Drude's formula, the resistivity is scaled from the plasma energy on the Fermi surface's mesh to the converged one. The mean free path isn't scaled, and its change with the mesh isn't given. With an eighth of the points on the mesh for the Fermi surface, the resistivity comes out within 1%, and the wire's differs by 1%. The full mesh's density of states is within 3% of the converged one. These numbers are from the run at 17, 34 and 103 Å. The usual correction of the interpolated phonons, from a finer mesh of k-points, couldn't be had, so they are interpolated plainly, which can put λ a fifth or more off."]}, "run_times": {"this_property": ["r²SCAN single point, 2 runs (5 atoms): 5 s (5×5×5 k-mesh) and 13 s (10×10×10 k-mesh) on 4 vCPUs.", "r²SCAN relaxation (5 atoms, 8×8×8 k-mesh, 2 steps): 7 s on 4 vCPUs (AMD EPYC 9R45).", "r²SCAN DFPT electron–phonon coupling with its ground state, Boltzmann resistivity and Eliashberg equations, 2 runs (5 atoms): 38 min (432 k-points, 16-point q-mesh, 8,192-point fine k- and q-mesh) and 5.8 h (360 k-points, 45-point q-mesh, 9,720-point fine k- and q-mesh) on 60 vCPUs (Intel Xeon).", "r²SCAN DFPT electron–phonon coupling with its ground state, Boltzmann resistivity and Eliashberg equations (5 atoms, 6×6×6 k-mesh, 3×3×3 q-mesh, 20×20×20 fine k- and q-mesh): 5.2 min on 16 vCPUs (AMD EPYC).", "r²SCAN DFPT electron–phonon coupling with its ground state, Boltzmann resistivity and Eliashberg equations, completed despite an imaginary phonon, 2 runs (5 atoms, 4×4×4 q-mesh, 20×20×20 fine k- and q-mesh): 14 min (8×8×8 k-mesh) and 21 min (12×12×12 k-mesh) on 60 vCPUs (Intel Xeon).", "Together these used 426 vCPU-hours."]}}